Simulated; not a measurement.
{"formula": "La2PN", "space_group": "P2/c", "property": "lattice thermal conductivity", "of": {"temperature_K": 600}, "method": {"name": "the phonons' Boltzmann equation with three-phonon, four-phonon and isotope scattering, and wave-like tunnelling between branches, on forces from r²SCAN", "program": "The DFT code, phono3py 4.13 and FourPhonon 1.3, with our own scripts for the force constants", "known_error": "In our test of r²SCAN near 300 K on 7 crystals with such strongly damped phonons, it was typically a factor of 1.4 from the measured value, and mostly too low."}, "notes": ["The crystal is taken as perfectly ordered, and any mixing of its elements on one kind of site, as in a solid solution, would usually lower the conductivity, and greatly if their masses differ widely.", "The conductivity is a mean over directions, for the perfect lattice as it is at 0 K, whether or not that survives to this temperature.", "The force constants were fitted to the forces in 86 randomly displaced supercells, with Born charges found by perturbation theory with r²SCAN.", "The strongest bonds set the cubic forces' share, which says little of a loosely held atom.", "The carriers' medians are weighted by the heat that each mode carries, and that of the free path needn't be the product of the other two. These medians follow whichever modes still carry the heat, so more scattering can raise them.", "Branches are counted from the lowest at each wavevector.", "The phonons' mesh has 405 wavevectors, and a listed mode's share of the heat is that of all its equivalent wavevectors together. The modes nearest Γ also stand for the longer waves that the mesh misses, so their shares, and those of the lowest frequencies, depend on the mesh.", "Tunnelling between branches is in the conductivity, and is left out of the shares of the heat and of the medians.", "An element's sites are numbered in the order in which the structure lists them.", "Wavevectors q are in the reciprocal axes of the conventional cell."], "caution": "Some of these results are doubtful; see the notes after them.", "structure": {"cell": {"a": 5.98, "b": 5.947, "c": 12.394, "beta": 116.85}, "sites": [["La", "4g", 0.0976, 0.2243, 0.1046], ["La", "4g", 0.3191, 0.2343, 0.8548], ["P", "4g", 0.3831, 0.2648, 0.3752], ["N", "4g", 0.0502, 0.1707, 0.6233]], "relaxed_in": "r²SCAN", "starting_structure": "a calculated one from the Alexandria database"}, "values": {"conductivity_W_per_m_K": 1.7, "conductivity_by_axis_W_per_m_K": {"a": 1.4, "b": 1.4, "c": 2.4}, "principal_conductivities_W_per_m_K": [1.4, 1.4, 2.4], "isotopically_pure_conductivity_W_per_m_K": 1.7, "conductivity_in_100_nm_grains_W_per_m_K": 1.3, "conductivity_by_axis_within_one_100_nm_grain_W_per_m_K": {"a": 1.1, "b": 0.99, "c": 1.9}, "frequency_below_which_heat_is_carried_in_100_nm_grains_cm-1": {"50%": 50, "90%": 147}, "percent_of_heat_by_the_lowest_three_branches_in_100_nm_grains": 56, "lattice_thermal_diffusivity_mm2_per_s": 1.0, "isochoric_heat_capacity_MJ_per_m3_K": 1.65, "heat_carriers": {"median_free_path_nm": 20, "median_speed_km_per_s": 2.2, "median_lifetime_ps": 8.8, "percent_of_heat_capacity_that_carries_half_the_heat": 0.74}, "frequency_below_which_heat_is_carried_cm-1": {"50%": 38, "90%": 127}, "percent_of_heat_by_frequency_cm-1": {"0 to 25": 25, "25 to 50": 37, "50 to 75": 17, "75 to 100": 7, "100 to 125": 3, "125 to 150": 3, "150 to 175": 1, "175 to 200": 0, "200 to 225": 1, "over 225": 4}, "percent_of_heat_by_branch": {"1": 25, "2": 23, "3": 19, "4": 7, "5": 5, "6": 2, "7 to 48": 20}, "modes_that_carry_the_most_heat": [{"branch": 2, "at": "q = (0, 1/9, 0)", "equivalent_wavevectors": 2, "frequency_cm-1": 16, "speed_km_per_s": 2.5, "lifetime_ps": 100, "percent_of_heat": 4.2}, {"branch": 2, "at": "q = (0, 0, 1/5)", "equivalent_wavevectors": 2, "frequency_cm-1": 17, "speed_km_per_s": 2.8, "lifetime_ps": 68, "percent_of_heat": 3.2}, {"branch": 1, "at": "q = (0, 1/9, 1/5)", "equivalent_wavevectors": 4, "frequency_cm-1": 21, "speed_km_per_s": 2.5, "lifetime_ps": 42, "percent_of_heat": 3.0}, {"branch": 1, "at": "q = (0, 0, 1/5)", "equivalent_wavevectors": 2, "frequency_cm-1": 15, "speed_km_per_s": 2.5, "lifetime_ps": 80, "percent_of_heat": 2.9}, {"branch": 1, "at": "q = (0, 1/9, 0)", "equivalent_wavevectors": 2, "frequency_cm-1": 12, "speed_km_per_s": 1.9, "lifetime_ps": 96, "percent_of_heat": 2.4}, {"branch": 1, "at": "q = (1/9, 0, 0)", "equivalent_wavevectors": 2, "frequency_cm-1": 15, "speed_km_per_s": 2.3, "lifetime_ps": 68, "percent_of_heat": 2.4}, {"branch": 3, "at": "q = (1/9, 1/9, 0)", "equivalent_wavevectors": 4, "frequency_cm-1": 36, "speed_km_per_s": 3.8, "lifetime_ps": 14, "percent_of_heat": 2.4}, {"branch": 3, "at": "q = (1/9, 1/9, −1/5)", "equivalent_wavevectors": 4, "frequency_cm-1": 36, "speed_km_per_s": 3.8, "lifetime_ps": 14, "percent_of_heat": 2.3}], "heat_capacity_weighted_anharmonic_linewidth_percent_of_frequency": 5.1, "cubic_forces_at_classical_thermal_displacements_percent_of_harmonic": 22, "four_phonon_percent_of_heat_carrying_phonons_scattering": 6, "tunnelling_percent_of_conductivity": 16}, "ground_state": {"method": "r²SCAN", "program": "dft", "energy_above_hull_meV_per_atom": 100, "magnetic_order": "none"}, "notes_on_the_results": {"notes": ["The direction of the lowest principal value lies along b.", "The conductivity would be 6% higher without four-phonon scattering, and unchanged in the relaxation-time approximation.", "Our own correction for the longest sound waves, which phono3py's mesh samples poorly, gives 13% of the conductivity.", "The grains' walls are taken to scatter every phonon. The conductivity in grains includes 0.28 W/(m K) of tunnelling, which was calculated again with the walls' scattering added to the modes' widths. The values by axis within one grain include tunnelling.", "Tunnelling isn't calculated again for the mean values without four-phonon scattering and with one isotope of each element, but is held at 0.28 W/(m K).", "By the fitted force constants, the lowest optical mode at Γ is 65 cm⁻¹, moving the atoms mostly along b, with 82% of its kinetic energy on La (64% on La2 and 19% on La1) and 17% on P; and the lowest mode of the waves that double the cell, at q = (0, 0, 1/2), is 37 cm⁻¹, moving the atoms mostly along b, with 87% of its kinetic energy on La (44% on La2 and 42% on La1). Under 40 cm⁻¹ the fit can be off by tens of cm⁻¹, and can hide a weak instability. A mode can be low because its atoms are heavy, so these shares needn't show which atom is held most loosely.", "At 600 K its phonons are strongly damped. Heat then also shifts their frequencies, which is left out, and can change the value by a third or more.", "A separate calculation of its harmonic spectrum, by frozen waves, found no imaginary mode at its own wavevectors.", "The remaining notes are on the crystal's structure and ground state.", "At its size, the gap in r²SCAN is typically 20 to 40% too narrow, by our tests, and can be under half the real one."]}, "run_times": {"this_property": ["Drawing of randomly displaced supercells: 1 s on 4 vCPUs (Intel Xeon).", "r²SCAN single point, 90 runs: from 8 s (48 atoms, 6 k-points) to 72 s (80 atoms, 2×2×2 k-mesh) on 16 vCPUs, summing to 44 min.", "r²SCAN DFPT permittivity and Born charges with their ground state (16 atoms, 100 k-points, 320-point k-mesh for the density and further k-points of its own for the field's response): 6.0 min on 16 vCPUs (Intel Xeon).", "phono3py and FourPhonon, phonon Boltzmann transport with three-phonon scattering and randomly sampled four-phonon processes, after a fit of force constants to given forces (16 atoms, 405 three-phonon q-points): 3.4 min on 16 vCPUs (Intel Xeon).", "Together these used 14 vCPU-hours."]}}